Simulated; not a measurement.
{"formula": "Ba3Mg2Cu2Sb4", "space_group": "P-3m1", "property": "lattice thermal conductivity", "of": {"temperature_K": 300}, "method": {"name": "the phonons' Boltzmann equation with three-phonon, four-phonon and isotope scattering, and wave-like tunnelling between branches, on forces from r²SCAN+rVV10", "program": "The DFT code, phono3py 4.13 and FourPhonon 1.3, with our own scripts for the force constants", "known_error": "In our test of r²SCAN near 300 K on 44 crystals that are bonded in three dimensions, it lay typically 13% above single crystals' measured values and 50% above polycrystals', and one in ten was off by a factor of 2."}, "notes": ["The crystal is taken as perfectly ordered, and any mixing of its elements on one kind of site, as in a solid solution, would usually lower the conductivity, and greatly if their masses differ widely.", "The conductivity is a mean over directions, for the perfect lattice as it is at 0 K, whether or not that survives to this temperature.", "The force constants were fitted to the forces in 92 randomly displaced supercells, with Born charges found by perturbation theory with r²SCAN.", "The strongest bonds set the cubic forces' share, which says little of a loosely held atom.", "The carriers' medians are weighted by the heat that each mode carries, and that of the free path needn't be the product of the other two. These medians follow whichever modes still carry the heat, so more scattering can raise them.", "Branches are counted from the lowest at each wavevector.", "The phonons' mesh has 675 wavevectors, and a listed mode's share of the heat is that of all its equivalent wavevectors together. The modes nearest Γ also stand for the longer waves that the mesh misses, so their shares, and those of the lowest frequencies, depend on the mesh.", "Tunnelling between branches is in the conductivity, and is left out of the shares of the heat and of the medians.", "An element's sites are numbered in the order in which the structure lists them.", "Wavevectors q are in the reciprocal axes of the conventional cell.", "The values leave out spin–orbit coupling.", "The remaining notes are on the crystal's structure and ground state.", "With spin–orbit coupling a gap in r²SCAN+rVV10 is usually too narrow, so it needn't be nearer the real one than the gap without."], "caution": "The crystal's structure or ground state is in some doubt; see the notes after the results.", "structure": {"cell": {"a": 4.66, "c": 17.629}, "sites": [["Ba", "1a", 0, 0, 0], ["Ba", "2c", 0, 0, 0.2658], ["Mg", "2d", "1/3", "2/3", 0.4435], ["Cu", "2d", "1/3", "2/3", 0.8667], ["Sb", "2d", "1/3", "2/3", 0.1328], ["Sb", "2d", "1/3", "2/3", 0.6082]], "relaxed_in": "r²SCAN+rVV10", "starting_structure": "a calculated one, made by putting other elements into a structure from the Materials Project or the Crystallography Open Database and relaxing it with the learned potential PET-OMat"}, "values": {"conductivity_W_per_m_K": 3.3, "conductivity_by_axis_W_per_m_K": {"a": 3.5, "b": 3.5, "c": 2.9}, "isotopically_pure_conductivity_W_per_m_K": 3.3, "conductivity_in_100_nm_grains_W_per_m_K": 2.4, "conductivity_by_axis_within_one_100_nm_grain_W_per_m_K": {"a": 2.6, "b": 2.6, "c": 1.9}, "frequency_below_which_heat_is_carried_in_100_nm_grains_cm-1": {"50%": 59, "90%": 107}, "percent_of_heat_by_the_lowest_three_branches_in_100_nm_grains": 38, "lattice_thermal_diffusivity_mm2_per_s": 2.5, "isochoric_heat_capacity_MJ_per_m3_K": 1.33, "heat_carriers": {"median_free_path_nm": 22, "median_speed_km_per_s": 1.9, "median_lifetime_ps": 12, "percent_of_heat_capacity_that_carries_half_the_heat": 2.5}, "frequency_below_which_heat_is_carried_cm-1": {"50%": 50, "90%": 98}, "percent_of_heat_by_frequency_cm-1": {"0 to 20": 12, "20 to 40": 27, "40 to 60": 24, "60 to 80": 18, "80 to 100": 10, "100 to 120": 5, "over 120": 4}, "percent_of_heat_by_branch": {"1": 17, "2": 14, "3": 18, "4": 8, "5": 7, "6": 5, "7 to 33": 31}, "modes_that_carry_the_most_heat": [{"branch": 3, "at": "q = (1/15, 0, 0)", "equivalent_wavevectors": 6, "frequency_cm-1": 22, "speed_km_per_s": 4.0, "lifetime_ps": 64, "percent_of_heat": 6.0}, {"branch": 3, "at": "q = (0, 0, 1/3)", "equivalent_wavevectors": 2, "frequency_cm-1": 23, "speed_km_per_s": 3.6, "lifetime_ps": 94, "percent_of_heat": 3.3}, {"branch": 1, "at": "q = (1/15, 0, 0)", "equivalent_wavevectors": 6, "frequency_cm-1": 13, "speed_km_per_s": 2.3, "lifetime_ps": 110, "percent_of_heat": 3.2}, {"branch": 1, "at": "q = (0, 1/15, 1/3)", "equivalent_wavevectors": 6, "frequency_cm-1": 19, "speed_km_per_s": 2.1, "lifetime_ps": 90, "percent_of_heat": 2.4}, {"branch": 2, "at": "q = (1/15, 0, 1/3)", "equivalent_wavevectors": 6, "frequency_cm-1": 19, "speed_km_per_s": 2.2, "lifetime_ps": 86, "percent_of_heat": 2.4}, {"branch": 5, "at": "q = (1/15, 1/15, 1/3)", "equivalent_wavevectors": 12, "frequency_cm-1": 45, "speed_km_per_s": 3.6, "lifetime_ps": 14, "percent_of_heat": 1.6}, {"branch": 2, "at": "q = (1/15, 0, 0)", "equivalent_wavevectors": 6, "frequency_cm-1": 13, "speed_km_per_s": 2.4, "lifetime_ps": 44, "percent_of_heat": 1.5}, {"branch": 4, "at": "q = (1/15, 0, 1/3)", "equivalent_wavevectors": 6, "frequency_cm-1": 34, "speed_km_per_s": 3.7, "lifetime_ps": 17, "percent_of_heat": 1.4}], "heat_capacity_weighted_anharmonic_linewidth_percent_of_frequency": 1.2, "cubic_forces_at_classical_thermal_displacements_percent_of_harmonic": 21, "four_phonon_percent_of_heat_carrying_phonons_scattering": 8, "tunnelling_percent_of_conductivity": 4}, "ground_state": {"method": "r²SCAN+rVV10", "program": "dft", "energy_above_hull_meV_per_atom": 8, "magnetic_order": "none"}, "notes_on_the_results": {"notes": ["The conductivity would be 10% higher without four-phonon scattering, and 2% lower in the relaxation-time approximation.", "Our own correction for the longest sound waves, which phono3py's mesh samples poorly, gives 10% of the conductivity.", "The grains' walls are taken to scatter every phonon. The conductivity in grains includes 0.13 W/(m K) of tunnelling, which was calculated again with the walls' scattering added to the modes' widths. The values by axis within one grain include tunnelling.", "Tunnelling isn't calculated again for the mean values without four-phonon scattering and with one isotope of each element, but is held at 0.12 W/(m K).", "By the fitted force constants, the lowest optical mode at Γ is 41 cm⁻¹, moving the atoms mostly perpendicular to c, with 44% of its kinetic energy on Ba (44% on Ba2), 40% on Sb (23% on Sb1 and 17% on Sb2) and 14% on Cu; and the lowest mode of the waves that double the cell, at A, is 23 cm⁻¹, moving the atoms mostly perpendicular to c, with 43% of its kinetic energy on Ba (23% on Ba1 and 19% on Ba2), 38% on Sb (34% on Sb1) and 19% on Cu. Under 40 cm⁻¹ the fit can be off by tens of cm⁻¹, and can hide a weak instability. A mode can be low because its atoms are heavy, so these shares needn't show which atom is held most loosely.", "A separate calculation of its harmonic spectrum, by frozen waves, found no imaginary mode at its own wavevectors.", "The remaining notes are on the crystal's structure and ground state.", "In r²SCAN+rVV10, a gap as narrow as this crystal's is often half the real one, or less."]}, "run_times": {"this_property": ["Drawing of randomly displaced supercells: 1 s on 4 vCPUs (AMD EPYC).", "r²SCAN+rVV10 single point, 96 runs: from 14 s (33 atoms, 24 k-points) to 94 s (55 atoms, 32 k-points) on 16 vCPUs, summing to 69 min.", "r²SCAN DFPT permittivity and Born charges with their ground state (11 atoms, 98 k-points, 784-point k-mesh for the density and further k-points of its own for the field's response): 3.0 min on 16 vCPUs (AMD EPYC).", "phono3py and FourPhonon, phonon Boltzmann transport with three-phonon scattering and randomly sampled four-phonon processes, after a fit of force constants to given forces (11 atoms, 675 three-phonon q-points): 2.5 min on 16 vCPUs (AMD EPYC).", "Together these used 20 vCPU-hours."]}}